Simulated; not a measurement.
{"fragment": "Cl", "formula": "Cl", "covered_by": "Cl*, 10 in the cell, or 9.0 a nm²", "face": "CoSi₂(111)", "about": "Part of a network of reactions for the thermal atomic layer deposition of CoSi2 on itself. The slab was cut from the crystal at rev-vdW-DF2's lattice (a = 5.349 Å), and is 10.7 Å thick, with its lowest 50% of atoms held and Si outermost. In rev-vdW-DF2 it had the lowest surface energy of 18 endings of 9 low-index faces that aren't polar, each in its smallest cell, at chemical potentials midway between those of the film's equilibria with its two neighbouring solids. In rev-vdW-DF2's tests of this slab with Cl, CO and an adatom, a finer k-mesh than the energies' moved an energy of adsorption by up to 0.02 eV (1.6%), a wider cell (where the site was the same) by 0.01 eV (1.2%), and more held layers by 0.09 eV (7.5%), where the percentages are of those energies' mean size.", "method": "Plane-wave PAW DFT in our DFT code. rev-vdW-DF2 made the structures and vibrations, from starts that learned potentials proposed, and r²SCAN+rVV10, optB88-vdW and RPBE are single points on those structures. optB88-vdW is close kin to rev-vdW-DF2, so their agreement shows little. RPBE has no dispersion, so it binds large fragments too weakly, to the slab and to each other. A star marks what is adsorbed. Energies are electronic, with no zero-point energy unless they say so. PET-MAD ran with D3 dispersion. The slab is Co36Si72, with its lowest 54 atoms held, in a cell of 1.12 nm² by 27.5 Å, with a dipole correction. Its k-mesh is 2×2 shifted for structures and 3×3 shifted for energies, which are extrapolated from a Gaussian smearing of 0.2 eV. Each energy had a search for lower electronic states. rev-vdW-DF2's also tested for a magnet, and the other methods have spin only where it found one. In a bond or a structure the slab's atoms are marked (s) and the layer's (l), and z is from the slab's highest atom under the layer alone. Atoms count as bonded within 1.22 times the sum of their covalent radii plus 0.1 Å, and hollows of different stacking aren't told apart. Wavenumbers are with the slab held still, so by the reduced mass the stretch of a bond to one of its atoms is too low, by up to about half where that atom is much the lighter. The layer is held still too, so the stretch of a heavy atom's bond to one of its light atoms can be several times too low. The layer's copies are spectators, and whatever the equation names is added to them. Every structure has that same count, which stay whole on the slab but are arranged anew, and its energy is taken against the layer alone, as its own search arranged it, which needn't be the lowest way. What is added can squeeze the spectators into the rest of a small cell, which can cost more than on a wide face at this coverage. Only a metal atom that is added, bare or in a complex, may bond to spectators, and not if one of its ligands is their like. Any other bond to one counts as another species, and so as another step. Whether such a layer would form, or last at a process's temperature, isn't tested here.", "the_layer_alone_in_rev-vdW-DF2": {"copies_by_their_bonds": {"Cl to 1 Si": 9, "Cl to 1 Co and 1 Si": 1}, "it_rebuilds_the_face": "It moves atoms of the slab by up to about 1.5 Å."}, "known_errors": ["Against 9 binding energies of H, O and small molecules on Ru, Rh and Ir, derived from measurements, the mean absolute error was 0.33 eV (29% of the mean size) in rev-vdW-DF2, 0.49 (43%) in r²SCAN+rVV10, 0.33 (29%) in optB88-vdW and 0.29 (25%) in RPBE. In rev-vdW-DF2, all of them were too strong. RPBE's error is mostly that of NH₃ and two alkanes, which it binds too weakly or not at all. In rev-vdW-DF2, 7 differences between them of over 0.2 eV (0.61 on average) were 25% off, and 100% had the right sign. So rev-vdW-DF2 missed our pass mark (0.2 eV and 25%, with differences under 50% off and 85% right in sign). Trends between faces are barely tested. No measured case had a halogen, a precursor or a large ligand, or was on Mo or a compound.", "That check is of clean faces. Among spectators only two values were checked, water's binding among O on Ru and CO's barrier to burning among O on Rh (with 0.44 of a layer, against the measured 0.5), and the mean absolute error was 0.18 eV (20% of the mean size) in rev-vdW-DF2, 0.33 (37%) in r²SCAN+rVV10, 0.18 (21%) in optB88-vdW and 0.27 (30%) in RPBE. These are too few for a pass.", "A lower arrangement may exist. A fragment that is no step's reactant has seldom had such a start.", "Of 161 random states and tops on covered faces, a search twice as long from another seed found one lower by over 0.1 eV for 29 (18%), by 1.12 eV at most, and only a higher one for 25. It found one for 1 of the 2 that had none.", "In 14 random cases with no spin in the narrower cells, VASP's r²SCAN+rVV10 gave the saddles' heights over their two ends within 0.008 eV of this program's on average (1.0% of their mean size), and 0.04 eV at worst."], "search": "The learned potential PET-MAD relaxed 121 starts, and then 64 changes to the lowest. Some were set aside, as a spectator rose out of contact with the slab (6 starts); it bonded to a spectator (2 starts). Another learned potential relaxed the lowest again. DFT relaxed 5 of the proposed structures.", "reaction": "Cl(g) → Cl*", "its_energy_eV": {"covered": {"rev-vdW-DF2": -2.41, "r²SCAN+rVV10": -2.15, "optB88-vdW": -2.62, "RPBE": -1.73, "range": "0.89 eV, 40% of their mean size (0.47 eV without RPBE)", "signs": "agree"}, "clean": {"rev-vdW-DF2": -3.22, "r²SCAN+rVV10": -3.37, "optB88-vdW": -3.16, "RPBE": -2.75}}, "in_rev-vdW-DF2": {"bonded": "Cl to 1 Si", "bonded_on_the_clean_face": "Cl to 1 Co and 1 Si", "bonds_to_the_slab_Å": {"Cl1–Si(s)": [2.07]}, "bader_charge_e": -0.69, "work_function_eV": {"the_layer_alone": 5.88, "with_it": 5.73}, "to_the_nearest_spectators_Å": ["Cl1–Cl(l) 2.96", "Cl1–Cl(l) 3.22", "Cl1–Cl(l) 3.42"]}, "notes_on_the_results": {"doubts": ["Cl*, with the layer, moves an atom of the slab by about 1.8 Å, so it doesn't simply lie on the face as that was cut."]}, "run_times": ["a search for a fragment's layers with the learned potential PET-MAD (126 atoms): 2,509 s on 16 vCPUs (AMD EPYC).", "anneals by molecular dynamics, and relaxations with a learned potential, and not DFT, 2 runs (118 to 119 atoms): 93 to 99 s each on one shared H100.", "relaxations with a learned potential, and not DFT, 3 runs (118 to 119 atoms): 1 to 2 s each on one shared H100.", "rev-vdW-DF2 relaxation of a slab in our DFT code, 14 runs (118 to 119 atoms): 50 to 339 s each on 16 vCPUs (AMD EPYC, Intel Xeon).", "rev-vdW-DF2 single point on a slab in our DFT code, with a search for lower electronic states, 4 runs (118 to 119 atoms): 29 to 910 s each on 16 vCPUs (AMD EPYC).", "a search for a fragment's poses with the learned potential PET-MAD (109 atoms): 85 s on 16 vCPUs (AMD EPYC).", "a search for a fragment's poses among spectators with the learned potential PET-MAD (119 atoms): 548 s on 16 vCPUs (AMD EPYC).", "r²SCAN+rVV10 single point on a slab in our DFT code, with a search for lower electronic states, 2 runs (118 to 119 atoms): 257 to 398 s each on 16 vCPUs (AMD EPYC, Intel Xeon).", "optB88-vdW single point on a slab in our DFT code, with a search for lower electronic states, 2 runs (118 to 119 atoms): 65 to 79 s each on 16 vCPUs (AMD EPYC).", "RPBE single point on a slab in our DFT code, with a search for lower electronic states, 2 runs (118 to 119 atoms): 58 to 88 s each on 16 vCPUs (AMD EPYC, Intel Xeon).", "rev-vdW-DF2 force constants of an adsorbate by finite differences in our DFT code (119 atoms): 89 s on 16 vCPUs (AMD EPYC)."]}